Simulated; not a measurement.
{"formula": "Ti6O", "space_group": "P-31c", "property": "dilute substitutional solute", "of": {"solute": "Si"}, "method": {"name": "r²SCAN supercell, relaxed in a fixed cell and corrected for its strain", "program": "dft", "known_error": "In pure non-magnetic metals, plain r²SCAN missed 22 measured heats of solution by 0.13 eV on average and up to 0.5, 32 changes of volume by 0.6 Å³ and up to 3.8, with transition metals' the worst, and 18 bindings with a vacancy by 0.07 eV and up to 0.2, and all three heats at saturation were 0.3 to 0.7 eV too high; no compound was checked."}, "notes": ["One atom of Si took the place of one of Ti or O in a supercell of 56 atoms that repeats every 9.4 Å, and the atoms were relaxed in the fixed cell. Each of two unlike sites was calculated.", "No site between the atoms was calculated. Each relaxation kept its starting symmetry, so a lower form with less would have been missed. Zero-point motion and the entropy of vibrations are left out."], "values": {"replaces": "Ti", "heat_of_solution_from_its_element_eV": -0.31, "chemical_potential_of_the_replaced_atom_for_that_heat_from_its_element_eV": -0.03, "heat_of_solution_at_saturation_eV": 1.78, "change_of_volume_Å3_per_solute_atom": -3.3}, "structure": {"cell": {"a": 5.103, "c": 9.444}, "sites": [["Ti", "12i", -0.005, 0.3316, 0.619], ["O", "2c", "1/3", "2/3", 0.25]], "relaxed_in": "r²SCAN", "starting_structure": "a measured one from the Crystallography Open Database"}, "ground_state": {"method": "r²SCAN", "program": "dft", "energy_above_hull_meV_per_atom": 0, "magnetic_order": "none"}, "notes_on_the_results": {"notes": ["Its heat of solution on Ti is −0.31 eV, counted from Si (space group Fd-3m), so dissolving it gives off heat. That is for the growth of the host that favours the solute most, with a chemical potential, counted from the element at 0 K, of −0.03 eV for Ti, in equilibrium with solid Ti₃O from our own calculations. It would be 0.92 eV on O, in the growth that favours each. So those differences aren't site preferences. In a growth in which the host is poorest in Ti, the Si prefers the site of Ti to that of O by 1.40 eV. In a growth in which the host is poorest in O, the Si prefers the site of Ti to that of O by 1.20 eV. At saturation the heat on Ti is 1.78 eV, with chemical potentials, counted from the elements at 0 K, of −2.09 eV for Si and −0.03 eV for Ti, in equilibrium with solid Ti₃O from our own calculations and solid Ti₅Si₃ from the Materials Project. That heat depends on how stable solid Ti₃O really is, for which only a predicted structure was used. The higher that is, the less dissolves.", "Relaxing moves the nearest atom, O, by 0.27 Å outwards. By the cell's stress and the host's bulk modulus, each atom of Si would shrink the crystal by 3.3 Å³, or 21% of a mean atom's volume. No moment was put on the solute."]}, "run_times": {"this_property": ["Choice of a supercell: 2 s on 16 vCPUs (AMD EPYC).", "r²SCAN single point (14 atoms, 864 k-points): 42 s on 4 vCPUs (Intel Xeon 6975P-C).", "r²SCAN single point, 6 runs: from 12 s (14 atoms, 864 k-points) to 8.3 min (56 atoms, 6×6×6 k-mesh) on 16 vCPUs, summing to 17 min.", "r²SCAN relaxation in a fixed cell, 4 runs (56 atoms, 3×3×3 k-mesh): from 76 s (7 steps) to 2.1 min (6 steps) on 16 vCPUs (AMD EPYC), summing to 5.9 min.", "Together these used 6.1 vCPU-hours.", "Its runs, timed or not, include those on the perfect crystal, but not any shared ones behind its elements' energies and its competing phases."]}}